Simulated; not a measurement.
{"formula": "CoFe(PO4)2", "space_group": "P1", "property": "electric field gradients and quadrupole couplings", "method": {"name": "r²SCAN+U (U = 2.3 eV on Co and 2.5 eV on Fe)", "program": "dft", "known_error": "In our tests on 74 crystals, none a known magnet or with a U, 83 quadrupole couplings lay typically 10% from the measured ones, but small ones can be far off, and in four salts with nearly degenerate d orbitals Fe's Mössbauer splittings were mostly 1.6 to 3 times too large."}, "notes": ["The gradients are for atoms at rest. Vzz is the tensor's principal value of largest size. A coupling is the size of eQVzz/h, for the isotope's tabulated quadrupole moment Q (Stone, IAEA, INDC(NDS)-0833, 2021). A site's number counts its element's sites in the structure's order.", "The gradients are those of the magnetic state, whose order, uneven filling of the orbitals or slight distortion can give a site a gradient or an asymmetry that the structure's symmetry forbids. Where it makes a site's atoms differ, the largest is given. An NQR line leaves out the hyperfine field of that order, which would split it.", "The remaining notes are on the crystal's structure and ground state.", "In our tests on oxides, the gap in r²SCAN with a U missed measured ones by 0.5 eV on average, and was about as often too wide as too narrow.", "r²SCAN+U can choose the wrong magnetic order, or give one to a crystal that really has none.", "With a U, an order of the d orbitals can distort a crystal far more than it really does."], "caution": "Some of these results are doubtful; see the notes after them.", "values": {"sites": {"Co1": {"Vzz_1e21_V_per_m2": -18.5, "asymmetry": 0.58, "Vzz_axis": "at 68° to its shortest bond (to O)", "isotope": "59Co", "quadrupole_coupling_size_MHz": 188, "highest_NQR_line_MHz": 38.8}, "Co2": {"Vzz_1e21_V_per_m2": -20.2, "asymmetry": 0.21, "Vzz_axis": "at 47° to its shortest bond (to O)", "isotope": "59Co", "quadrupole_coupling_size_MHz": 205, "highest_NQR_line_MHz": 43.8}, "Co3": {"Vzz_1e21_V_per_m2": -20.9, "asymmetry": 0.14, "Vzz_axis": "at 46° to its shortest bond (to O)", "isotope": "59Co", "quadrupole_coupling_size_MHz": 212, "highest_NQR_line_MHz": 45.3}, "Fe1": {"Vzz_1e21_V_per_m2": 2.31, "asymmetry": 0.15}, "Fe2": {"Vzz_1e21_V_per_m2": 2.27, "asymmetry": 0.1}, "Fe3": {"Vzz_1e21_V_per_m2": 2.17, "asymmetry": 0.26}, "P1": {"Vzz_1e21_V_per_m2": 1.97, "asymmetry": 0.42}, "P2": {"Vzz_1e21_V_per_m2": 2.02, "asymmetry": 0.42}, "P3": {"Vzz_1e21_V_per_m2": 1.89, "asymmetry": 0.39}, "P4": {"Vzz_1e21_V_per_m2": 1.83, "asymmetry": 0.34}, "P5": {"Vzz_1e21_V_per_m2": 1.92, "asymmetry": 0.39}, "P6": {"Vzz_1e21_V_per_m2": 1.99, "asymmetry": 0.43}, "O1": {"Vzz_1e21_V_per_m2": 10.2, "asymmetry": 0.07, "isotope": "17O", "quadrupole_coupling_size_MHz": 6.29, "highest_NQR_line_MHz": 1.89}, "O2": {"Vzz_1e21_V_per_m2": 9.65, "asymmetry": 0.8, "isotope": "17O", "quadrupole_coupling_size_MHz": 5.97, "highest_NQR_line_MHz": 1.63}, "O3": {"Vzz_1e21_V_per_m2": 9.24, "asymmetry": 0.76, "isotope": "17O", "quadrupole_coupling_size_MHz": 5.72, "highest_NQR_line_MHz": 1.57}, "O4": {"Vzz_1e21_V_per_m2": 10.3, "asymmetry": 0.09, "isotope": "17O", "quadrupole_coupling_size_MHz": 6.35, "highest_NQR_line_MHz": 1.9}, "O5": {"Vzz_1e21_V_per_m2": 10.4, "asymmetry": 0.13, "isotope": "17O", "quadrupole_coupling_size_MHz": 6.47, "highest_NQR_line_MHz": 1.93}, "O6": {"Vzz_1e21_V_per_m2": 9.64, "asymmetry": 0.7, "isotope": "17O", "quadrupole_coupling_size_MHz": 5.97, "highest_NQR_line_MHz": 1.66}, "O7": {"Vzz_1e21_V_per_m2": 9.27, "asymmetry": 0.91, "isotope": "17O", "quadrupole_coupling_size_MHz": 5.74, "highest_NQR_line_MHz": 1.54}, "O8": {"Vzz_1e21_V_per_m2": 10.2, "asymmetry": 0.07, "isotope": "17O", "quadrupole_coupling_size_MHz": 6.34, "highest_NQR_line_MHz": 1.9}, "O9": {"Vzz_1e21_V_per_m2": 10.2, "asymmetry": 0.1, "isotope": "17O", "quadrupole_coupling_size_MHz": 6.33, "highest_NQR_line_MHz": 1.89}, "O10": {"Vzz_1e21_V_per_m2": 9.8, "asymmetry": 0.67, "isotope": "17O", "quadrupole_coupling_size_MHz": 6.06, "highest_NQR_line_MHz": 1.69}, "O11": {"Vzz_1e21_V_per_m2": 9.56, "asymmetry": 0.7, "isotope": "17O", "quadrupole_coupling_size_MHz": 5.92, "highest_NQR_line_MHz": 1.65}, "O12": {"Vzz_1e21_V_per_m2": 10.3, "asymmetry": 0.09, "isotope": "17O", "quadrupole_coupling_size_MHz": 6.35, "highest_NQR_line_MHz": 1.9}, "O13": {"Vzz_1e21_V_per_m2": 10.2, "asymmetry": 0.08, "isotope": "17O", "quadrupole_coupling_size_MHz": 6.31, "highest_NQR_line_MHz": 1.89}, "O14": {"Vzz_1e21_V_per_m2": 9.58, "asymmetry": 0.77, "isotope": "17O", "quadrupole_coupling_size_MHz": 5.93, "highest_NQR_line_MHz": 1.63}, "O15": {"Vzz_1e21_V_per_m2": 9.6, "asymmetry": 0.72, "isotope": "17O", "quadrupole_coupling_size_MHz": 5.94, "highest_NQR_line_MHz": 1.65}, "O16": {"Vzz_1e21_V_per_m2": 10.3, "asymmetry": 0.09, "isotope": "17O", "quadrupole_coupling_size_MHz": 6.37, "highest_NQR_line_MHz": 1.91}, "O17": {"Vzz_1e21_V_per_m2": 10.3, "asymmetry": 0.08, "isotope": "17O", "quadrupole_coupling_size_MHz": 6.39, "highest_NQR_line_MHz": 1.91}, "O18": {"Vzz_1e21_V_per_m2": 9.53, "asymmetry": 0.71, "isotope": "17O", "quadrupole_coupling_size_MHz": 5.9, "highest_NQR_line_MHz": 1.64}, "O19": {"Vzz_1e21_V_per_m2": 9.55, "asymmetry": 0.79, "isotope": "17O", "quadrupole_coupling_size_MHz": 5.91, "highest_NQR_line_MHz": 1.62}, "O20": {"Vzz_1e21_V_per_m2": 10.5, "asymmetry": 0.11, "isotope": "17O", "quadrupole_coupling_size_MHz": 6.51, "highest_NQR_line_MHz": 1.95}, "O21": {"Vzz_1e21_V_per_m2": 10.1, "asymmetry": 0.1, "isotope": "17O", "quadrupole_coupling_size_MHz": 6.27, "highest_NQR_line_MHz": 1.88}, "O22": {"Vzz_1e21_V_per_m2": 9.58, "asymmetry": 0.68, "isotope": "17O", "quadrupole_coupling_size_MHz": 5.93, "highest_NQR_line_MHz": 1.66}, "O23": {"Vzz_1e21_V_per_m2": 9.32, "asymmetry": 0.72, "isotope": "17O", "quadrupole_coupling_size_MHz": 5.77, "highest_NQR_line_MHz": 1.6}, "O24": {"Vzz_1e21_V_per_m2": 10.4, "asymmetry": 0.14, "isotope": "17O", "quadrupole_coupling_size_MHz": 6.46, "highest_NQR_line_MHz": 1.93}}}, "structure": {"cell": {"a": 8.273, "b": 8.296, "c": 8.314, "alpha": 62.08, "beta": 62.14, "gamma": 62.23}, "sites": [["Co", "1a", 0, 0, 0], ["Co", "1a", 0.1445, 0.1454, 0.1435], ["Co", "1a", 0.6472, 0.6464, 0.6451], ["Fe", "1a", 0.2916, 0.2913, 0.2899], ["Fe", "1a", 0.5017, 0.5, 0.4994], ["Fe", "1a", 0.7927, 0.7926, 0.7903], ["P", "1a", 0.0988, 0.6943, 0.3942], ["P", "1a", 0.1949, 0.5993, 0.8949], ["P", "1a", 0.3954, 0.0971, 0.6932], ["P", "1a", 0.6006, 0.8968, 0.1934], ["P", "1a", 0.6945, 0.3967, 0.0958], ["P", "1a", 0.8975, 0.1942, 0.5974], ["O", "1a", 0.0413, 0.6431, 0.8173], ["O", "1a", 0.0521, 0.2065, 0.3945], ["O", "1a", 0.0853, 0.8971, 0.2392], ["O", "1a", 0.1424, 0.5382, 0.3208], ["O", "1a", 0.1524, 0.754, 0.9704], ["O", "1a", 0.2059, 0.396, 0.0493], ["O", "1a", 0.2392, 0.0828, 0.8952], ["O", "1a", 0.2544, 0.6526, 0.4684], ["O", "1a", 0.3235, 0.1395, 0.5362], ["O", "1a", 0.3972, 0.0498, 0.2046], ["O", "1a", 0.3991, 0.5854, 0.7412], ["O", "1a", 0.4681, 0.2539, 0.6517], ["O", "1a", 0.5394, 0.3214, 0.1374], ["O", "1a", 0.5511, 0.8948, 0.7075], ["O", "1a", 0.5876, 0.7418, 0.3959], ["O", "1a", 0.6492, 0.8204, 0.038], ["O", "1a", 0.6497, 0.4702, 0.2523], ["O", "1a", 0.7075, 0.5522, 0.8935], ["O", "1a", 0.7428, 0.3975, 0.5833], ["O", "1a", 0.7556, 0.973, 0.1536], ["O", "1a", 0.8204, 0.0403, 0.6405], ["O", "1a", 0.8952, 0.708, 0.5486], ["O", "1a", 0.8979, 0.243, 0.0815], ["O", "1a", 0.9717, 0.1525, 0.7528]], "relaxed_in": "r²SCAN+U (U = 2.3 eV on Co and 2.5 eV on Fe)", "starting_structure": "a calculated one from the Alexandria database"}, "ground_state": {"method": "r²SCAN+U", "program": "dft", "energy_above_hull_meV_per_atom": 68, "magnetic_order": "ferrimagnetic", "kind_of_order_is_decided_in_this_method": false}, "notes_on_the_results": {"notes": ["By Löwdin's projections, Co1's d orbitals hold 6.82 electrons, and dxy + dx²−y² − (dxz + dyz)/2 − dz² is −0.66, with z along the axis of Vzz; Co2's d orbitals hold 6.86 electrons, and dxy + dx²−y² − (dxz + dyz)/2 − dz² is −0.55, with z along the axis of Vzz; Co3's d orbitals hold 6.85 electrons, and dxy + dx²−y² − (dxz + dyz)/2 − dz² is −0.57, with z along the axis of Vzz. These counts move charge from anions to cations, so they compare only between sites with like neighbours, and to about 0.03 electron. A positive imbalance makes Vzz more positive, but uneven p orbitals, which aren't counted, often outweigh it.", "Where the asymmetry is near 1, Vzz's sign and axis say little.", "The remaining notes are on the crystal's structure and ground state.", "The crystal's structure is within 0.1 Å of space group R3.", "The crystal's relaxation began in space group R3 with 36 atoms in the primitive cell, and didn't keep that symmetry.", "The magnetic order is undecided, since the runs disagree on how the lowest states rank.", "Against the structure on which the magnetic orders were first compared, the lowest one's relaxation strains the crystal by up to 2.3% and shifts atoms by up to 0.09 Å.", "The electrons with a U may settle in several states, and this is the lowest that a search found in this cell."]}, "run_times": {"this_property": ["r²SCAN+U single point with electric field gradients (36 atoms, 6×6×6 k-mesh, spin-polarised): 16 min on 16 vCPUs (AMD EPYC).", "r²SCAN+U single point (36 atoms, 6×6×6 k-mesh, spin-polarised): 17 min on 16 vCPUs (Intel Xeon).", "Together these used 8.9 vCPU-hours."]}}